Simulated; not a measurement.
{"formula": "CrTa3(PO4)6", "space_group": "R3", "property": "surface energy and band edges", "of": {"face": "(1 0 -1 4)", "terminations": ["O (out of 3 O), with O at 0.21 Å, 2 O at 0.73 Å, half a plane of P at 0.92 Å, O at 1.80 Å, half a plane of O at 1.90 Å and 2 P at 2.26 Å beneath it as cut", "half a plane of O, with O at 0.26 Å, O at 0.68 Å, O at 0.77 Å, half a plane of P at 0.96 Å, 2 O (out of 3 O) at 1.86 Å and P at 2.17 Å beneath it as cut"]}, "method": {"name": "r²SCAN+U (U = 1 eV on Cr) on a slab, with HSE06 for the band edges that are marked so", "program": "dft"}, "notes": ["The cut isn't flat, but goes round some atoms.", "The cut breaks 4.7 Ta–O (1.95 to 1.98 Å) and 2.8 Cr–O (1.97 Å) bonds per nm², for the two new faces together.", "The slab's two sides differ, so its energy and stress are their means, and any pair of numbers is in the order of the terminations.", "With a U, the d or f electrons at a face may have several states, and no other was sought.", "The slab is bare and stoichiometric. A learned potential (PET-OMat) chose its cut and starting positions, from which r²SCAN+U relaxed it, with its middle held.", "The values leave out spin–orbit coupling.", "The remaining notes are on the crystal's structure and ground state.", "In our tests on oxides, the gap in r²SCAN with a U missed measured ones by 0.5 eV on average, and was about as often too wide as too narrow.", "r²SCAN+U can choose the wrong magnetic order, or give one to a crystal that really has none."], "caution": "Some of these results are doubtful; see the notes after them.", "values": {"mean_surface_energy_J_per_m2": null, "ionisation_energy_eV": null, "electron_affinity_eV": null}, "structure": {"cell": {"a": 8.597, "c": 22.245}, "sites": [["Cr", "3a", 0, 0, 0.0007], ["Ta", "3a", 0, 0, 0.2158], ["Ta", "3a", 0, 0, 0.4986], ["Ta", "3a", 0, 0, 0.7132], ["P", "9b", 0.0041, 0.2795, 0.104], ["P", "9b", 0.0078, 0.7176, 0.6073], ["O", "9b", 0.0115, 0.8194, 0.2649], ["O", "9b", 0.0155, 0.8235, 0.5504], ["O", "9b", 0.0492, 0.2107, 0.7608], ["O", "9b", 0.0576, 0.2098, 0.0511], ["O", "9b", 0.1525, 0.4749, 0.1158], ["O", "9b", 0.1608, 0.4725, 0.8289], ["O", "9b", 0.1818, 0.7223, 0.6156], ["O", "9b", 0.1749, 0.7113, 0.3272]], "relaxed_in": "r²SCAN+U (U = 1 eV on Cr)", "starting_structure": "a guess, made by putting other elements into another crystal's structure, and relaxing or resizing it with learned potentials", "slab": {"atoms": 170, "thickness_A": 22.3, "surface_cell": {"a": 8.6, "b": 12.39, "gamma": 90.0}}}, "ground_state": {"method": "r²SCAN+U", "program": "dft", "energy_above_hull_meV_per_atom": 0, "magnetic_order": "ferromagnetic", "kind_of_order_is_decided_in_this_method": false}, "notes_on_the_results": {"notes": ["The slab, or the cell that it's set against, may not have kept the crystal's state of spins and orbitals, since the slab has under a quarter of that cell's gap. So its figures are unreliable, and none is given as a value.", "The remaining notes are on the crystal's structure and ground state.", "The magnetic order is undecided, since the lowest states are too close to rank with confidence. The spins lie 8.6 Å or more apart and hardly couple, so they would be paramagnetic at all but the lowest temperatures."], "on_the_method": {"known_error": "None applies, since it gives no value."}}, "run_times": {"this_property": ["The learned potential PET-OMat, first guess at the structure, which DFT may not use (34 atoms): 13 s on 4 vCPUs (AMD EPYC).", "The learned potential PET-OMat, screening and relaxations of candidate slabs, 7 runs: from 7 s (at most 96 atoms) to 16 min (at most 200 atoms, 11 faces) on 16 vCPUs (AMD EPYC), summing to 40 min.", "r²SCAN+U single point, 28 runs (spin-polarised): from 26 s (34 atoms, 36 k-points) to 18 min (102 atoms, 49 k-points, cell with vacuum) on 16 vCPUs, summing to 2.3 h.", "r²SCAN+U single point, 4 runs (170 atoms, 35 k-points, spin-polarised, cell with vacuum): 15 to 29 min each on 32 vCPUs, summing to 80 min.", "r²SCAN+U relaxation in a fixed cell, 9 runs (spin-polarised, cell with vacuum): from 70 s (68 atoms, 4 k-points, 11 steps) to 16 min (170 atoms, 6 k-points, 10 steps) on 16 vCPUs, summing to 79 min.", "r²SCAN+U relaxation in a fixed cell (170 atoms, 15 k-points, spin-polarised, cell with vacuum, 5 steps): 11 min on 32 vCPUs (AMD EPYC).", "r²SCAN+U single point with band energies, 3 runs (spin-polarised, cell with vacuum): from 15 min to 21 min (both of those: 170 atoms, 12 k-points, bands at 17 k-points) on 16 vCPUs, summing to 57 min.", "r²SCAN+U single point with band energies (34 atoms, 16 k-points, bands at 1 k-point, spin-polarised): 50 s on 4 vCPUs (Intel Xeon).", "HSE06 single point with band energies (34 atoms, 16 k-points, bands at 2 k-points, spin-polarised): 93 s on 16 vCPUs (AMD EPYC).", "HSE06 single point, 4 runs (spin-polarised, cell with vacuum): from 9.0 min (102 atoms, 4 k-points) to 17 min (102 atoms, 6 k-points) on 16 vCPUs, summing to 47 min.", "Together these used 145 vCPU-hours.", "These runs were for 5 cuts of its faces together."]}}